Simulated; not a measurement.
{"formula": "Li4Y3UTe8", "space_group": "R-3m", "property": "band gap", "method": {"name": "HSE06, without phonons or spin–orbit coupling", "program": "dft", "known_error": "We have no test on such magnets, and in our tests on four magnetic dioxides of actinides HSE06 missed the measured gap by 0.3 eV on average."}, "notes": ["Spin–orbit coupling, which is left out, splits the 5f bands of uranium, and may change this gap markedly.", "HSE06 with spin–orbit coupling isn't set up here for magnets.", "The remaining notes are on the crystal's structure and ground state.", "A partly filled 5f shell has several states in r²SCAN, and a calculation can end in one that is up to 0.1 eV per atom above the lowest, with another gap and another ranking of the magnetic orders.", "The ground state's moments on uranium are the spins alone, without the orbital moments that spin–orbit coupling brings. The real moments on uranium, and their order, may be quite different, or they may vanish.", "The ground state's band edges weren't searched for again with spin–orbit coupling, so its gap with that may be too wide. The ground state's two gaps alone don't show whether spin–orbit coupling has inverted the bands.", "r²SCAN+rVV10 can choose the wrong magnetic order, or give one to a crystal that really has none."], "values": {"band_gap_eV": 1.1, "gap_type": null, "least_direct_gap_eV": null, "band_gap_with_spin_orbit_eV": null}, "structure": {"cell": {"a": 8.699, "c": 21.082}, "sites": [["Li", "3a", 0, 0, 0], ["Li", "9e", 0.5, 0, 0], ["Y", "9d", 0.5, 0, 0.5], ["U", "3b", 0, 0, 0.5], ["Te", "6c", 0, 0, 0.2515], ["Te", "18h", 0.1637, 0.8363, 0.0806]], "relaxed_in": "r²SCAN+rVV10", "starting_structure": "a calculated one from the Alexandria database"}, "ground_state": {"method": "r²SCAN+rVV10", "program": "dft", "energy_above_hull_meV_per_atom": 9, "band_gap_eV": 0.25, "band_gap_with_spin_orbit_eV": 0.1, "magnetic_order": "antiferromagnetic", "kind_of_order_is_decided_in_this_method": false}, "notes_on_the_results": {"notes": ["Whether the gap is direct is left open, since the calculated cell, of 32 atoms, is nearly 8 copies of a smaller one, whose bands it folds together."]}, "run_times": {"this_property": ["HSE06 single point with band energies, 2 runs (32 atoms, 9 k-points, bands at 6 k-points, spin-polarised): 21 to 34 min each on 32 vCPUs (Intel Xeon).", "PBEsol+U single point, 2 runs (32 atoms, 3 k-points, spin-polarised): 18 s to 6.4 min each on 4 vCPUs (Intel Xeon).", "PBEsol+U search for the lowest filling of the orbitals (32 atoms, 3 k-points, spin-polarised, light settings): 6.1 min on 4 vCPUs (Intel Xeon).", "Together these used 30 vCPU-hours."]}}